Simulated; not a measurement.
{"formula": "Ba4MgZn", "space_group": "P4/mmm", "property": "magnetic moments under pressure", "method": {"name": "r²SCAN, from cells of slightly less and more volume with the shape and atoms relaxed, at 0 K", "program": "dft", "known_error": "In our tests of r²SCAN on three strongly magnetic metals, the net moment's fall with pressure was within 12% of the measured one in two of them, but three times too small in YFe₂, and in 29 crystals whose d ln m/d ln V was 1 or more, another meta-GGA found no magnetic order in half, and typically differed by a factor of two in the rest."}, "caution": "Some of these results are doubtful; see the notes after them.", "values": {"log_moment_slope_with_log_volume": null, "hydrostatic_bulk_modulus_GPa": 13.1}, "structure": {"cell": {"a": 4.233, "c": 15.773}, "sites": [["Ba", "2g", 0, 0, 0.3799], ["Ba", "2h", 0.5, 0.5, 0.1409], ["Mg", "1a", 0, 0, 0], ["Zn", "1d", 0.5, 0.5, 0.5]], "relaxed_in": "r²SCAN", "starting_structure": "a calculated one from the Open Quantum Materials Database"}, "ground_state": {"method": "r²SCAN", "program": "dft", "energy_above_hull_meV_per_atom": null, "magnetic_order": "ferrimagnetic"}, "notes_on_the_results": {"notes": ["With 0.5% less and more volume (steps of 0.005 in ln V), and the shape and atoms relaxed, in the same magnetic order, the pressure changes by +0.066 and −0.065 GPa, which is a bulk modulus of 13.1 GPa. Each 1% of volume changes a by 0.30% and c by 0.41%.", "The usual steps of 2%, with a looser tolerance on the forces, were set aside, since their pressures changed unevenly and a cell's spin density had fallen by over half, or doubled. That may be the crystal's own response, in which case these results hold only for small changes of volume, or it may be numerical, as where a run ends in a higher electronic state.", "Its elastic constants didn't settle whether the structure is mechanically stable, and these results are for it with its symmetry kept.", "The three cells that give the values were all relaxed in the DFT code. The run times, inputs and messages also cover those of the larger steps.", "The remaining notes are on the crystal's structure and ground state.", "DFT often gives a metal weak moments that the real one lacks, so this one's may not be real."]}, "run_times": {"this_property": ["r²SCAN relaxation in a fixed cell, 9 runs (6 atoms, 324 k-points, spin-polarised): from 21 s (1 step) to 61 s (3 steps) on 16 vCPUs (AMD EPYC), summing to 6.2 min.", "r²SCAN relaxation in a fixed cell, 3 runs (6 atoms, 324 k-points, spin-polarised): from 1.8 min to 2.5 min (both of those: 1 step) on 4 vCPUs (Intel Xeon), summing to 6.2 min.", "Together these used 2.1 vCPU-hours."]}}